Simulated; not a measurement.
{"formula": "Cr2V4O13", "space_group": "P2_1/c", "property": "Bader charges", "method": {"name": "r²SCAN+U (U = 1 eV on Cr and 1 eV on V), with Bader's analysis of the density", "program": "our DFT code", "known_error": "In our tests on over 100 crystals, our DFT code's and VASP's mean charges of an element differed by 0.01 e in the median, and by about 0.3 e at most, in perchlorates, where our DFT code's match a calculation with all the electrons."}, "notes": ["Sites are numbered by element in the order of the structure's list, and are given only where an element's atoms differ by 0.05 e or more.", "A Bader charge is not an oxidation state: in a salt it's usually smaller, and in an alloy it also counts how the atoms share the space.", "Our own script averages the atoms' charges, and gives any maximum of the density on a bond between two like atoms of a non-metal or metalloid to those atoms.", "The remaining notes are on the crystal's structure and ground state.", "In our tests on oxides, the gap in r²SCAN with a U missed measured ones by 0.5 eV on average, and was about as often too wide as too narrow.", "r²SCAN+U can choose the wrong magnetic order, or give one to a crystal that really has none."], "structure": {"cell": {"a": 8.292, "b": 9.323, "c": 14.516, "beta": 102.6}, "sites": [["Cr", "4e", 0.1896, 0.0012, 0.0156], ["Cr", "4e", 0.3127, 0.5012, 0.9921], ["V", "4e", 0.0347, 0.2106, 0.5936], ["V", "4e", 0.2464, 0.2231, 0.8293], ["V", "4e", 0.3585, 0.7388, 0.6746], ["V", "4e", 0.4575, 0.7067, 0.4081], ["O", "4e", 0.0067, 0.1144, 0.0472], ["O", "4e", 0.1131, 0.2244, 0.7171], ["O", "4e", 0.1501, 0.634, 0.9261], ["O", "4e", 0.1585, 0.1159, 0.5414], ["O", "4e", 0.1772, 0.1123, 0.9007], ["O", "4e", 0.2164, 0.6172, 0.6292], ["O", "4e", 0.2743, 0.1146, 0.3769], ["O", "4e", 0.3444, 0.6169, 0.1068], ["O", "4e", 0.3551, 0.616, 0.4751], ["O", "4e", 0.3423, 0.7103, 0.2895], ["O", "4e", 0.3574, 0.1325, 0.0855], ["O", "4e", 0.4436, 0.1615, 0.8168], ["O", "4e", 0.4897, 0.6163, 0.9514]], "relaxed_in": "r²SCAN+U (U = 1 eV on Cr and 1 eV on V)", "starting_structure": "a calculated one from the Materials Project"}, "values": {"mean_charges_e": {"Cr": 1.99, "V": 2.32, "O": -1.02}, "charges_of_unlike_sites_e": {"O1": -1.11, "O2": -1.06, "O3": -0.98, "O4": -0.99, "O5": -0.97, "O6": -0.97, "O7": -0.97, "O8": -0.97, "O9": -0.99, "O10": -1.06, "O11": -1.0, "O12": -1.05, "O13": -1.12}, "mean_basin_volumes_Å3": {"Cr": 7.6, "V": 7.7, "O": 16.2}}, "ground_state": {"method": "r²SCAN+U", "program": "our DFT code", "energy_above_hull_meV_per_atom": 0, "magnetic_order": "antiferromagnetic"}, "notes_on_the_results": {"notes": ["The basins leave out 6% of the cell, where the density is under 0.001 electrons per bohr³."]}, "run_times": {"this_property": ["Our DFT code, r²SCAN+U single point with Bader charges (76 atoms, 36 k-points, spin-polarised): 8.9 min on 16 vCPUs (AMD EPYC)."]}}